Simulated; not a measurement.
{"formula": "LaMg2TaN4", "space_group": "Pmn2_1", "property": "infrared spectrum", "method": {"name": "r²SCAN, from the harmonic vibrations at Γ and the Born charges", "program": "dft", "known_error": "In our tests of r²SCAN on 200 measured infrared and Raman lines of 41 crystals, half of the frequencies were within 1.6% and nine in ten within 7%, soft ones worst, but no intensity was compared with a measurement."}, "notes": ["By symmetry, the optical modes are 10A2, seen in Raman spectra alone; and 13A1 + 9B1 + 13B2, seen in both Raman and infrared spectra.", "Only a few kinds of bond are examined in naming a mode's motion, so it may also stretch others.", "The lines are at their harmonic, transverse frequencies. Stability away from Γ wasn't calculated. Intensities are areas, averaged over directions and for a mole of the formula as it's written. A relative one has the largest as 100, and is null where symmetry forbids the line. Brackets give the direction of the field that is absorbed. Only the main shares of the kinetic energy are given.", "The values leave out spin–orbit coupling.", "The remaining notes are on the crystal's structure and ground state.", "The gap in r²SCAN is typically 20 to 30% too narrow, by our tests."], "values": {"infrared_active_lines": 35, "strongest_line_cm-1": 659, "its_intensity_km_per_mol": 2253, "total_intensity_km_per_mol": 9213, "highest_polar_longitudinal_frequency_cm-1": 844, "lines": [{"frequency_cm-1": 82, "symmetry": "A2", "relative_intensity": null, "raman_active": true, "kinetic_energy": "La 61%, Ta 29%"}, {"frequency_cm-1": 100, "symmetry": "A1 (∥ c)", "relative_intensity": 0, "raman_active": true, "kinetic_energy": "La 90%"}, {"frequency_cm-1": 104, "symmetry": "B2 (∥ b)", "relative_intensity": 0, "raman_active": true, "kinetic_energy": "La 81%, Ta 17%"}, {"frequency_cm-1": 131, "symmetry": "A1 (∥ c)", "relative_intensity": 1, "raman_active": true, "kinetic_energy": "Ta 73%"}, {"frequency_cm-1": 136, "symmetry": "B2 (∥ b)", "relative_intensity": 1, "raman_active": true, "kinetic_energy": "Ta 58%, La 30%"}, {"frequency_cm-1": 150, "symmetry": "A1 (∥ c)", "relative_intensity": 7, "raman_active": true, "kinetic_energy": "La 52%, Ta 37%"}, {"frequency_cm-1": 157, "symmetry": "B2 (∥ b)", "relative_intensity": 4, "raman_active": true, "kinetic_energy": "La 48%, Ta 44%"}, {"frequency_cm-1": 162, "symmetry": "B1 (∥ a)", "relative_intensity": 4, "raman_active": true, "kinetic_energy": "La 55%, Ta 25%"}, {"frequency_cm-1": 176, "symmetry": "A2", "relative_intensity": null, "raman_active": true, "kinetic_energy": "Ta 60%, La 28%"}, {"frequency_cm-1": 192, "symmetry": "A2", "relative_intensity": null, "raman_active": true, "kinetic_energy": "Mg 63%, N 35%"}, {"frequency_cm-1": 250, "symmetry": "B1 (∥ a)", "relative_intensity": 0, "raman_active": true, "kinetic_energy": "Mg 77%"}, {"frequency_cm-1": 254, "symmetry": "A2", "relative_intensity": null, "raman_active": true, "kinetic_energy": "Mg 79%, N 19%"}, {"frequency_cm-1": 269, "symmetry": "B2 (∥ b)", "relative_intensity": 2, "raman_active": true, "kinetic_energy": "N 48%, Mg 47%"}, {"frequency_cm-1": 272, "symmetry": "A1 (∥ c)", "relative_intensity": 0, "raman_active": true, "kinetic_energy": "Mg 67%, Ta 17%"}, {"frequency_cm-1": 273, "symmetry": "B1 (∥ a)", "relative_intensity": 6, "raman_active": true, "kinetic_energy": "Mg 63%, N 18%, Ta 16%"}, {"frequency_cm-1": 299, "symmetry": "A1 (∥ c)", "relative_intensity": 0, "raman_active": true, "kinetic_energy": "N 45%, Mg 40%"}, {"frequency_cm-1": 308, "symmetry": "B2 (∥ b)", "relative_intensity": 0, "raman_active": true, "kinetic_energy": "Mg 60%, N 34%"}, {"frequency_cm-1": 309, "symmetry": "A2", "relative_intensity": null, "raman_active": true, "kinetic_energy": "Mg 91%"}, {"frequency_cm-1": 312, "symmetry": "A1 (∥ c)", "relative_intensity": 0, "raman_active": true, "kinetic_energy": "Mg 93%"}, {"frequency_cm-1": 328, "symmetry": "B1 (∥ a)", "relative_intensity": 5, "raman_active": true, "kinetic_energy": "Mg 84%"}, {"frequency_cm-1": 329, "symmetry": "B2 (∥ b)", "relative_intensity": 0, "raman_active": true, "kinetic_energy": "Mg 82%"}, {"frequency_cm-1": 347, "symmetry": "A1 (∥ c)", "relative_intensity": 27, "raman_active": true, "kinetic_energy": "N 65%, Mg 34%"}, {"frequency_cm-1": 372, "symmetry": "B2 (∥ b)", "relative_intensity": 2, "raman_active": true, "kinetic_energy": "Mg 66%, N 29%"}, {"frequency_cm-1": 377, "symmetry": "A2", "relative_intensity": null, "raman_active": true, "kinetic_energy": "N 83%"}, {"frequency_cm-1": 384, "symmetry": "B1 (∥ a)", "relative_intensity": 0, "raman_active": true, "kinetic_energy": "N 83%, Mg 17%"}, {"frequency_cm-1": 387, "symmetry": "A2", "relative_intensity": null, "raman_active": true, "kinetic_energy": "N 71%, Mg 28%"}, {"frequency_cm-1": 405, "symmetry": "B2 (∥ b)", "relative_intensity": 17, "raman_active": true, "kinetic_energy": "N 90%"}, {"frequency_cm-1": 408, "symmetry": "A1 (∥ c)", "relative_intensity": 2, "raman_active": true, "kinetic_energy": "N 77%, Mg 22%"}, {"frequency_cm-1": 410, "symmetry": "B1 (∥ a)", "relative_intensity": 24, "raman_active": true, "kinetic_energy": "N 85%"}, {"frequency_cm-1": 469, "symmetry": "B1 (∥ a)", "relative_intensity": 17, "raman_active": true, "kinetic_energy": "N 87%"}, {"frequency_cm-1": 472, "symmetry": "A1 (∥ c)", "relative_intensity": 29, "raman_active": true, "kinetic_energy": "N 79%, Mg 19%"}, {"frequency_cm-1": 481, "symmetry": "A2", "relative_intensity": null, "raman_active": true, "kinetic_energy": "N 89%"}, {"frequency_cm-1": 498, "symmetry": "B2 (∥ b)", "relative_intensity": 38, "raman_active": true, "kinetic_energy": "N 81%, Mg 16%"}, {"frequency_cm-1": 502, "symmetry": "B1 (∥ a)", "relative_intensity": 7, "raman_active": true, "kinetic_energy": "N 86%"}, {"frequency_cm-1": 503, "symmetry": "A2", "relative_intensity": null, "raman_active": true, "kinetic_energy": "N 82%, Mg 17%"}, {"frequency_cm-1": 514, "symmetry": "B2 (∥ b)", "relative_intensity": 13, "raman_active": true, "kinetic_energy": "N 93%"}, {"frequency_cm-1": 514, "symmetry": "A1 (∥ c)", "relative_intensity": 1, "raman_active": true, "kinetic_energy": "N 94%"}, {"frequency_cm-1": 626, "symmetry": "A1 (∥ c)", "relative_intensity": 0, "raman_active": true, "kinetic_energy": "N 92%", "motion": "stretches Ta–N"}, {"frequency_cm-1": 650, "symmetry": "A1 (∥ c)", "relative_intensity": 64, "raman_active": true, "kinetic_energy": "N 93%", "motion": "stretches Ta–N"}, {"frequency_cm-1": 659, "symmetry": "B1 (∥ a)", "relative_intensity": 100, "raman_active": true, "kinetic_energy": "N 92%", "motion": "stretches Ta–N"}, {"frequency_cm-1": 659, "symmetry": "B2 (∥ b)", "relative_intensity": 24, "raman_active": true, "kinetic_energy": "N 94%", "motion": "stretches Ta–N"}, {"frequency_cm-1": 695, "symmetry": "A2", "relative_intensity": null, "raman_active": true, "kinetic_energy": "N 92%", "motion": "stretches Ta–N"}, {"frequency_cm-1": 700, "symmetry": "B2 (∥ b)", "relative_intensity": 12, "raman_active": true, "kinetic_energy": "N 94%", "motion": "stretches Ta–N"}, {"frequency_cm-1": 823, "symmetry": "A1 (∥ c)", "relative_intensity": 0, "raman_active": true, "kinetic_energy": "N 100%", "motion": "stretches Ta–N"}, {"frequency_cm-1": 839, "symmetry": "B2 (∥ b)", "relative_intensity": 2, "raman_active": true, "kinetic_energy": "N 98%", "motion": "stretches Ta–N"}]}, "structure": {"cell": {"a": 7.399, "b": 5.925, "c": 5.478}, "sites": [["La", "2a", 0, 0.1785, 0], ["Mg", "4b", 0.2493, 0.3316, 0.4849], ["Ta", "2a", 0, 0.8061, 0.4801], ["N", "2a", 0, 0.1348, 0.5342], ["N", "2a", 0, 0.7853, 0.1264], ["N", "4b", 0.2159, 0.6612, 0.6066]], "relaxed_in": "r²SCAN", "starting_structure": "a calculated one from the Alexandria database"}, "ground_state": {"method": "r²SCAN", "program": "dft", "energy_above_hull_meV_per_atom": 15, "magnetic_order": "none"}, "notes_on_the_results": {"notes": ["The Born charges, as means over directions and each element's atoms, are 4.05 for La, 2.04 for Mg, 3.21 for Ta and −2.84 for N. A line's dipole needn't follow from the mean Born charges, since their principal values run from 3.33 to 4.80 for La and from −4.63 to −1.68 for N."]}, "run_times": {"this_property": ["r²SCAN DFPT Γ-point phonons, permittivity and Born charges with their ground state (16 atoms, 36 k-points, further k-points of its own for the field's response): 78 s on 16 vCPUs (Intel Xeon)."]}}